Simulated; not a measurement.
{"step": "AlH(N(CH3)2)2* → Al(N(CH3)2)2* + H*", "face": "Al₃Sc(111)", "about": "Part of a network of reactions for the thermal atomic layer deposition of Al3Sc on itself. The slab was cut from the crystal at rev-vdW-DF2's lattice (a = 4.094 Å), and is 7.3 Å thick, with its lowest 50% of atoms held and Al and Sc outermost. In rev-vdW-DF2 it had the lowest surface energy of 9 endings of 5 low-index faces that aren't polar, each in its smallest cell, at chemical potentials midway between those of the film's equilibria with its two neighbouring solids. In rev-vdW-DF2's tests of this slab with Cl, CO and an adatom, a finer k-mesh than the energies' moved an energy of adsorption by up to 0.03 eV (2.3%), a wider cell (where the site was the same) by 0.04 eV (2.8%), and more held layers by 0.11 eV (7.6%), where the percentages are of those energies' mean size.", "method": "Plane-wave PAW DFT in our DFT code. rev-vdW-DF2 made the structures and vibrations, from starts that learned potentials proposed, and r²SCAN+rVV10, optB88-vdW and RPBE are single points on those structures. optB88-vdW is close kin to rev-vdW-DF2, so their agreement shows little, and RPBE has no dispersion, so it binds large fragments too weakly. A star marks what is adsorbed. Each fragment is alone in its cell on a clean face, where a film that grows is crowded and rough. Energies are electronic, with no zero-point energy unless they say so. The slab is Al48Sc16, with its lowest 32 atoms held, in a cell of 1.16 nm² by 25 Å, with a dipole correction. Its k-mesh is 2×2 shifted for structures and 3×3 shifted for energies, which are extrapolated from a Gaussian smearing of 0.2 eV. Each energy had a search for lower electronic states. rev-vdW-DF2's also tested for a magnet, and the other methods have spin only where it found one. Wavenumbers are with the slab held still, so by the reduced mass the stretch of a bond to one of its atoms is too low, by up to about half where that atom is much the lighter. Reactants and products are each at their lowest found, and apart, from runs that aren't among those timed here. Free molecules and solids were relaxed in rev-vdW-DF2 too, in cells and meshes of their own, and each method has one cutoff for them and the slab. Atoms count as bonded within 1.22 times the sum of their covalent radii plus 0.1 Å, and hollows of different stacking aren't told apart.", "search": "The learned potential PET-MAD began 18 scans and 40 guesses with the bonds half made, and refined the lowest, which it also tried at 24 other places. Another learned potential climbed from 32 copies of the lowest tops. DFT tried 4 of the lowest paths, and a lower one may exist. Moves between sites and conformers are taken to be faster than the step. One calculator jumped between all these structures, which is the likely cause of any warning on its trajectory's energy.", "known_errors": ["Against 15 barriers of small molecules on Ru, Rh, Ir and NiAl, derived from measurements (three are those of functionals that match molecular beams, one of them RPBE), the mean absolute error was 0.41 eV (46% of the mean size) in rev-vdW-DF2, 0.50 (55%) in r²SCAN+rVV10, 0.35 (39%) in optB88-vdW and 0.16 (18%) in RPBE. On average rev-vdW-DF2 put the 7 from the gas 0.56 eV (77%) too low, the 5 splittings on the surface 0.29 eV (31%) too low and the 3 recombinations 0.28 eV (22%) too high. In rev-vdW-DF2, 29 differences between them of over 0.2 eV (0.87 on average) were 58% off, and 86% had the right sign. So rev-vdW-DF2 missed our pass mark (0.2 eV and 25%, with differences under 50% off and 85% right in sign). RPBE met it. Trends between faces are barely tested. No measured case had a halogen, a precursor or a large ligand, or was on Mo or a silicide.", "In all 26 whole reactions that were checked against tabulated enthalpies (of metal halides, carbonyls and RuO₄), all four methods put the way from the gaseous precursor to the film too far uphill, by a mean 1.6 to 1.9 eV a molecule (47% to 57% of the mean size). Their spread doesn't show this error, and how it's shared among the steps is unknown.", "A random 162 steps were searched again on PET-MAD alone, about three times as hard and from another seed. In rev-vdW-DF2 its top was over 0.1 eV lower (about 14% of a typical barrier) in 24, and that much higher in 11. Only 10 of the lower ones were converged saddles that lead to the products, and those were at most 0.5 eV lower.", "As a test of the program alone, VASP made r²SCAN+rVV10 single points on the same structures for 1099 steps of smaller fragments without spin. Its barriers differed from our DFT code's by a mean 0.004 eV (0.6% of their mean size), and by at most 0.03."], "outcome": "The top is a saddle that was converged on DFT's forces, with a negative curvature along its mode. DFT relaxations from its two sides gave the structures before and after it. Those could stop at 0.05 eV/Å, so either may be a shelf and no true minimum.", "top_above_the_reactants_eV": {"r²SCAN+rVV10": 0.32, "optB88-vdW": 0.42, "RPBE": 0.35}, "top_above_the_free_molecule_eV": {"r²SCAN+rVV10": -1.92, "optB88-vdW": -1.75, "RPBE": -0.58, "signs": "agree"}, "reaction_energy_eV": {"rev-vdW-DF2": -0.11, "r²SCAN+rVV10": -0.19, "optB88-vdW": -0.07, "RPBE": -0.17, "range": "0.12 eV, 89% of their mean size (0.12 eV without RPBE)", "signs": "agree"}, "rates": {"about": "By transition-state theory, at kT/h over the highest in free energy of the top and the two sides, with no tunnelling, diffusion or count of equivalent paths. Where two fragments meet, a constant is per site, and is to be multiplied by both coverages. The adsorbate's atoms vibrate harmonically on a rigid slab, with imaginary modes and those under 50 cm⁻¹ raised to that, which understates the entropy of what is loosely bound.", "°C": [200, 300, 400], "forward": {"rev-vdW-DF2_zero_point_change_to_the_top_eV": -0.1, "rev-vdW-DF2_prefactor_over_the_top_at_300_°C_per_s": "2.0e+13", "log10_rate_constant_per_s": {"rev-vdW-DF2": [10.2, 10.8, 11.2], "r²SCAN+rVV10": [10.9, 11.4, 11.7], "optB88-vdW": [9.7, 10.4, 10.9], "RPBE": [10.6, 11.1, 11.5], "range": [1.2, 1.0, 0.8], "range_without_RPBE": [1.2, 1.0, 0.8]}}, "backward": {"rev-vdW-DF2_zero_point_change_to_the_top_eV": -0.05, "rev-vdW-DF2_prefactor_over_the_top_at_300_°C_per_s": "1.1e+13", "log10_rate_constant_per_s": {"rev-vdW-DF2": [8.2, 9.1, 9.7], "r²SCAN+rVV10": [8.1, 9.0, 9.7], "optB88-vdW": [8.3, 9.1, 9.8], "RPBE": [7.9, 8.9, 9.5], "range": [0.4, 0.2, 0.3], "range_without_RPBE": [0.2, 0.1, 0.1]}}, "from_the_gas": {"about": "Of an ideal gas that is trapped at every collision, and then either leaves or takes this step, on 15 sites a nm².", "collisions_per_site_and_s_at_10_Pa": [7500.0, 6800.0, 6300.0], "log10_chance_per_collision": {"rev-vdW-DF2": [0.0, 0.0, 0.0], "r²SCAN+rVV10": [0.0, 0.0, 0.0], "optB88-vdW": [0.0, 0.0, 0.0], "RPBE": [0.0, -0.1, -0.5], "range": [0.0, 0.1, 0.5], "range_without_RPBE": [0.0, 0.0, 0.0]}}}, "in_rev-vdW-DF2": {"apart": {"AlH(N(CH3)2)2*": "Al to 2 Al and 1 Sc; N to 1 Al; H to 1 Sc", "Al(N(CH3)2)2*": "Al to 2 Al and 1 Sc; N to 1 Sc", "H*": "H to 2 Al and 1 Sc"}, "along_the_path": {"before": {"eV_against_the_top_on_the_structures_mesh": -0.12, "parting_Al1–H20_Å": 1.71, "bonded": "Al to 2 Al and 1 Sc; N to 1 Sc; H to 1 Al"}, "top": {"eV_against_the_top_on_the_structures_mesh": 0.0, "parting_Al1–H20_Å": 1.99, "bonded": "Al to 2 Al and 1 Sc; N to 1 Sc; H to 1 Al"}, "after": {"eV_against_the_top_on_the_structures_mesh": -0.3, "parting_Al1–H20_Å": 2.87, "bonded": "Al to 2 Al and 1 Sc; N to 1 Sc; H to 2 Al and 1 Sc"}}, "at_the_top": {"bonds_to_the_slab_Å": {"Al1–Al(s)": [2.67, 2.68], "Al1–Sc(s)": [2.95], "N15–Sc(s)": [2.37], "H20–Al(s)": [1.76]}, "own_bonds_Å": {"Al1–N6": 1.81, "C2–N6": 1.45, "N6–C7": 1.46, "Al1–N15": 1.91, "C11–N15": 1.48, "N15–C16": 1.48, "Al1–H20": 1.99}, "bader_charge_e": -0.78, "bader_charges_e": {"Al1": 1.69, "C2": 0.36, "N6": -1.39, "C7": 0.35, "C11": 0.3, "N15": -1.39, "C16": 0.3}, "work_function_eV": {"clean": 4.43, "with_it": 3.96}, "d_band_centre_of_the_bonded_atoms_when_clean_eV": 1.95, "largest_move_of_a_slab_atom_Å": 0.27, "wavenumbers_cm-1": "313i 39 50 62 74 91 128 146 151 161 175 209 233 262 278 278 289 344 370 427 522 571 626 895 963 1022 1051 1072 1074 1089 1117 1127 1147 1204 1246 1273 1381 1392 1409 1410 1416 1418 1420 1432 1436 1445 1450 1463 2828 2828 2868 2874 2883 2890 2915 2921 2965 2975 2981 2983", "structure_Å": "Al1 0.00 0.00 2.03; C2 -0.36 -2.36 3.71; H3 -1.37 -2.36 3.26; H4 0.17 -3.26 3.33; H5 -0.48 -2.48 4.80; N6 0.34 -1.13 3.40; C7 1.66 -1.11 4.00; H8 1.60 -1.16 5.11; H9 2.28 -1.97 3.67; H10 2.21 -0.19 3.74; C11 1.06 2.41 3.17; H12 2.01 2.08 2.73; H13 1.03 2.10 4.23; H14 1.05 3.52 3.13; N15 -0.09 1.87 2.41; C16 -1.32 2.29 3.10; H17 -2.21 1.84 2.63; H18 -1.30 2.00 4.17; H19 -1.44 3.39 3.05; H20 -1.48 -1.11 1.29; Sc(s) 0.08 2.21 0.07; Al(s) -1.46 -0.19 -0.21; Al(s) 1.59 -0.28 -0.10"}}, "notes": ["No barrier was sought between the gas and its adsorbed state."], "run_times": ["a search for a fragment's poses with the learned potential PET-MAD (84 atoms): 485 s on 16 vCPUs (AMD EPYC).", "a search for a step's saddles with the learned potential PET-MAD (84 atoms): 1,436 s on 16 vCPUs (AMD EPYC).", "rev-vdW-DF2 search for a saddle and its ends in our DFT code, with the learned potential PET-MAD choosing the steps, 2 runs (84 atoms): 77 to 527 s each on 16 vCPUs (AMD EPYC).", "rev-vdW-DF2 relaxation of a slab in our DFT code (64 atoms): 17 s on 16 vCPUs (AMD EPYC).", "rev-vdW-DF2 single point on a slab in our DFT code, with a search for lower electronic states, 3 runs (64 to 84 atoms): 14 to 135 s each on 16 vCPUs (AMD EPYC).", "r²SCAN+rVV10 single point on a slab in our DFT code, with a search for lower electronic states, 2 runs (64 to 84 atoms): 59 to 182 s each on 16 vCPUs (AMD EPYC, Intel Xeon).", "optB88-vdW single point on a slab in our DFT code, with a search for lower electronic states, 2 runs (64 to 84 atoms): 23 to 25 s each on 16 vCPUs (AMD EPYC).", "RPBE single point on a slab in our DFT code, with a search for lower electronic states, 2 runs (64 to 84 atoms): 12 to 31 s each on 16 vCPUs (AMD EPYC).", "searches for saddles and their ends with a learned potential, and not DFT (84 atoms): 25 s on one shared H100.", "rev-vdW-DF2 force constants of an adsorbate by finite differences in our DFT code, 4 runs (84 atoms): 278 to 773 s each on 16 vCPUs (AMD EPYC, Intel Xeon)."]}